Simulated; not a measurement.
{"formula": "CoGa", "space_group": "Pm-3m", "property": "orbital make-up of the electronic states", "method": {"name": "r²SCAN, with Löwdin's projections of the states", "program": "our DFT code", "known_error": "In our tests on 61 crystals, our DFT code and VASP agreed within 0.05 eV on a centre and 1 point on a share nine times in ten, but another choice of orbitals often changes a share by 10 to 60% of itself, and typically moves a centre by 0.1 eV, or by 0.3 for an early metal's d and 0.7 for a metal's p."}, "notes": ["Our DFT code projects the states on free atoms' orbitals, made orthogonal by Löwdin's method, and our own script averages over energy, so counts and shares are approximate.", "A shell's centre is the mean energy of the middle 80% of its filled states, over all its element's atoms, and its marks are the means around their 10% and 90% points. Its count includes its share of the bonds, so a formally empty shell has one too.", "Energies are from the Fermi level, and states are counted down to −12 eV, or −17 for Ga 4s and Ga 4p. A shell may have gaps between its marks, so its centre is a mean and needn't be a level. Weight in a distant band can pull a mark far out, and the centre too.", "Densities of states are of both spins, and are converged to about 5%, except beside narrow peaks and in dips. Those at the Fermi level are averaged over about 0.1 eV, so beside a steep edge they take in its tail.", "The rest of the states lies in shells that aren't named, such as most elements' outer s, or in no orbital, as between the atoms. Most metals' empty p shells aren't projected on, so their neighbours' counts and shares take in part of that weight.", "The remaining notes are on the crystal's structure and ground state.", "r²SCAN can give a metal moments that are too large, or that the real one lacks, and can choose the wrong order."], "caution": "The crystal's structure or ground state is in some doubt; see the notes after the results.", "values": {"filled_shells": {"Co 3d": {"electrons_per_atom": 8.0, "centre_eV": -1.8, "lower_mark_eV": -3.9, "upper_mark_eV": -0.7}, "Ga 4s": {"electrons_per_atom": 1.0, "centre_eV": -7.8, "lower_mark_eV": -10.9, "upper_mark_eV": -4.5}, "Ga 4p": {"electrons_per_atom": 2.4, "centre_eV": -4.64, "lower_mark_eV": -9.3, "upper_mark_eV": -1.6}}, "states_at_the_fermi_level_per_eV_per_atom": 0.31, "mean_states_per_eV_per_atom_in_ranges_from_the_fermi_level": {"−1.5 to 0 eV": 1.34, "−0.3 to 0 eV": 0.38, "0 to 0.3 eV": 0.26, "0 to 1.5 eV": 0.45}, "shares_at_the_fermi_level_percent": {"Co 3d": 74, "Ga 4p": 18, "Ga 4s": 2, "the rest": 7}, "states_at_the_fermi_level_per_eV_per_atom_of_its_element": {"Co 3d": 0.46, "Ga 4s": 0.01, "Ga 4p": 0.11}}, "structure": {"cell": {"a": 2.856}, "sites": [["Co", "1a", 0, 0, 0], ["Ga", "1b", 0.5, 0.5, 0.5]], "relaxed_in": "r²SCAN", "starting_structure": "a measured one from the Crystallography Open Database"}, "ground_state": {"method": "r²SCAN", "program": "our DFT code", "energy_above_hull_meV_per_atom": 0, "magnetic_order": "antiferromagnetic"}, "notes_on_the_results": {"notes": ["Within 1.5 eV of the Fermi level the density of states, per eV and atom and averaged over about 0.1 eV, is highest (2.28) at −1.30 eV. It stays above half of that from −1.83 to −0.63 eV. Within 1.5 eV of the Fermi level it is lowest (0.24) at +0.25 eV.", "The remaining notes are on the crystal's structure and ground state.", "In its magnetic order, a distortion strains the crystal by up to 1.9%, which is averaged out in the structure that is given."]}, "run_times": {"this_property": ["Our DFT code, r²SCAN single point with density of states (4 atoms, 1,008 k-points, 6,348-point k-mesh for the density of states, spin-polarised): 46 s on 4 vCPUs (Intel Xeon)."]}}